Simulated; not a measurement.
{"formula": "GdNi", "space_group": "Cmcm", "property": "relaxed structure and ground state", "method": {"name": "vdW-DF2", "program": "VASP 6.6.1", "in_general": "The crystal is relaxed with density functional theory in VASP, a plane-wave PAW code, using vdW-DF2, a nonlocal van der Waals functional, with spin. DFT starts from a learned potential's guess (PET-MAD or PET-OMat) where that lies near the starting structure, and from the starting structure too where the guess goes far. A few collinear magnetic orders are tried wherever a moment survives, and the relaxation keeps the starting symmetry unless such an order lowers it. All this is at 0 K, for perfectly ordered crystals, without zero-point energy, spin–orbit coupling or a Hubbard U. VASP gives the energies, forces and stresses, and our own optimiser moves the atoms and the cell, with the stress corrected for the finite cutoff."}, "structure": {"cell": {"a": 3.844, "b": 10.703, "c": 4.323}, "sites": [["Gd", "4c", 0, 0.1372, 0.25], ["Ni", "4c", 0, 0.4204, 0.25]], "relaxed_in": "vdW-DF2", "starting_structure": "a measured one from the Crystallography Open Database", "before_relaxation": {"space_group": "Cmcm", "cell": {"a": 3.778, "b": 10.365, "c": 4.221}, "sites": [["Gd", "4c", 0, 0.14, 0.25], ["Ni", "4c", 0, 0.428, 0.25]]}}, "values": {"volume_Å3_per_atom": 22.23, "density_g_per_cm3": 8.06, "formation_energy_eV_per_atom": -0.552, "band_gap_eV": 0.0, "magnetic_order": "antiferromagnetic", "net_spin_moment_μB_per_formula_unit": 0.0, "largest_atomic_spin_moment_μB": 6.95}, "measured": ["Measured at an unlisted temperature: a = 3.778 Å, b = 10.365 Å and c = 4.221 Å (Blanco et al., Journal of Physics: Condensed Matter 4, 8233, 1992; COD 1539780). The relaxed volume is 7.6% larger. In the measured cell, the relaxed fractional coordinates put every atom within 0.08 Å of its measured place."], "notes_on_the_results": {"notes": ["Relaxed GdNi: space group Cmcm, 4 atoms in the primitive cell, 22.23 Å³ per atom, 8.06 g/cm³", "Neighbours: Gd has 7 Ni (4 at 2.96, 2 at 3.01 and 1 at 3.03 Å) and 8 Gd (2 at 3.65, 4 at 3.77 and 2 at 3.84 Å). Ni has 2 Ni at 2.75 Å and 7 Gd (4 at 2.96, 2 at 3.01 and 1 at 3.03 Å).", "Formation energy: −0.552 eV per atom, from hcp Gd (space group P6_3/mmc, antiferromagnetic in vdW-DF2, unlike the real metal) and ferromagnetic fcc Ni (space group Fm-3m).", "Magnetism: undecided, since the lowest states are too close to rank with confidence. One has a net moment of 7.2 μB per formula unit, and the results here are for another, which is antiferromagnetic, with no net moment. Spins are opposed in all of the Gd–Gd pairs at 3.65 Å and in half at 3.77 Å. The spins form (110) layers 1.0 to 2.6 Å apart, two up and two down. The moments within atomic spheres, whose radii are about 0.4 of each atom's shortest bond and so grow with it, are Gd ±6.95 μB.", "This is the lowest state found from nine collinear starts. On the structure relaxed from parallel spins, rougher runs with fewer k-points give the states these energies in meV per Gd, by the share of Gd–Gd pairs that are opposed: this order (all at 3.64 Å, half at 3.76 Å and all at 3.86 Å), −4.0; half at 3.64 Å, half at 3.76 Å and all at 3.86 Å, −2.2; parallel, 0; half at 3.64 Å, half at 3.76 Å and none at 3.86 Å, +1.3. With each relaxed and with the full k-points, this state lies 3.9 meV per Gd below parallel spins. The list leaves out further states, from +1.5 up.", "Band gap (vdW-DF2): none, so it is a metal. The density of states at the Fermi level, averaged over about 0.1 eV, is 0.84 per eV per atom."]}, "run_times": {"this_calculation": ["VASP, vdW-DF2 single point, 13 runs (spin-polarised): from 72 s (4 atoms, 75 k-points, light settings) to 91 min (8 atoms, 640 k-points) on 16 vCPUs, summing to 2.5 h.", "The learned potential PET-OMat, finite-difference Hessian to precondition DFT's relaxation, 4 runs: from 7 s to 9 s (both of those: 4 atoms) on 4 vCPUs (Intel Xeon), summing to 31 s.", "VASP, vdW-DF2 relaxation, 4 runs (spin-polarised): from 14 min (4 atoms, 216 k-points, 5 steps) to 3.6 h (8 atoms, 640 k-points, 3 steps) on 16 vCPUs, summing to 4.8 h.", "VASP, vdW-DF2 single point with band energies (8 atoms, 640 k-points, bands at 176 k-points, spin-polarised): 66 min on 16 vCPUs (AMD EPYC).", "Together these used 135 vCPU-hours."]}}